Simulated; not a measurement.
{"formula": "ZrNi3", "space_group": "P6_3/mmc", "property": "plasma frequency and Fermi velocity", "method": {"name": "r²SCAN", "program": "The DFT code and BoltzTraP2 26.3.1", "known_error": "In our tests on 28 metals, its plasma frequencies missed the measured ones by 13% in the median and were mostly too high, most of all in the magnets Fe and FeSn, at 1.7 and 2.6 times the measured."}, "notes": ["BoltzTraP2 interpolated the bands from 1040 irreducible k-points. The sums over the Fermi surface are at 300 K, without spin–orbit coupling. The plasma frequency is Drude's, unscreened. All electrons are taken to have one mean free path λ, which isn't calculated. Correlations that make electrons heavier are left out."], "values": {"plasma_frequency_eV": 2.44, "rms_fermi_velocity_1e5_m_per_s": 2.67, "resistivity_times_mean_free_path_1e-16_ohm_m2": 30.8, "lowest_plasma_frequency_eV": 2.15, "highest_plasma_frequency_eV": 2.92, "resistivity_times_mean_free_path_along_best_axis_1e-16_ohm_m2": 17.7, "resistivity_times_mean_free_path_along_worst_axis_1e-16_ohm_m2": 49.2}, "structure": {"cell": {"a": 5.269, "c": 4.267}, "sites": [["Zr", "2c", "1/3", "2/3", 0.25], ["Ni", "6h", 0.8448, 0.6896, 0.25]], "relaxed_in": "r²SCAN", "starting_structure": "a measured one from the Crystallography Open Database"}, "ground_state": {"method": "r²SCAN", "program": "dft", "energy_above_hull_meV_per_atom": 0, "magnetic_order": "none"}, "notes_on_the_results": {"notes": ["The plasma frequency is 2.15 eV in the ab plane and 2.92 along c, with a root mean square of 2.44.", "The resistivity times λ is 49.2 × 10⁻¹⁶ Ω m² in the ab plane and 17.7 along c, with a harmonic mean of 30.8."]}, "run_times": {"this_property": ["r²SCAN single point with band energies, 2 runs (8 atoms, 576 k-points): 12 s (bands at 72 k-points) and 30 s (bands at 168 k-points) on 4 vCPUs (AMD EPYC).", "r²SCAN single point with band energies, 5 runs (8 atoms, 576 k-points): from 6 s (bands at 320 k-points) to 36 s (bands at 1,040 k-points) on 16 vCPUs (AMD EPYC), summing to 91 s.", "BoltzTraP2, band interpolation and Boltzmann transport, 4 runs (8 atoms, 6 bands): from 4 s (72 irreducible k-points) to 12 s (1,040 irreducible k-points) on 4 vCPUs (Intel Xeon), summing to 29 s.", "Together these used 29 vCPU-minutes."]}}